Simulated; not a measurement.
{"formula": "SrZrO3", "space_group": "P4/mbm", "property": "effective masses", "method": {"name": "r²SCAN without spin–orbit coupling or phonons, as the bare bands' conductivity masses, averaged over each edge's carriers at 300 K", "program": "The DFT code and BoltzTraP2 26.3.1", "known_error": "In our tests against HSE06 with spin–orbit coupling, r²SCAN's mean masses were 8% off for the electrons of 12 semiconductors and 13% off for the holes of nine, which were mostly too light."}, "notes": ["A carrier's mass is the harmonic mean over directions.", "The distance to the next band is the least at one k-point, among the states within 0.1 eV of the edge.", "The remaining notes are on the crystal's structure and ground state.", "The gap in r²SCAN is typically 20 to 30% too narrow, by our tests."], "values": {"electron_mass_mₑ": 0.56, "electron_masses_by_direction_mₑ": {"in the ab plane": 0.73, "along c": 0.39}, "electron_density_of_states_mass_mₑ": 1.1, "effective_density_of_conduction_states_at_300_K_per_cm3": 3e+19, "conduction_bottom_at": "Γ", "distance_to_the_next_conduction_band_eV": 0.0, "hole_mass_mₑ": 1.7, "hole_masses_by_direction_mₑ": {"in the ab plane": 2.8, "along c": 0.96}, "hole_density_of_states_mass_mₑ": 3.2, "effective_density_of_valence_states_at_300_K_per_cm3": 1.4e+20, "valence_top_at": "Z", "distance_to_the_next_valence_band_eV": 0.0}, "structure": {"cell": {"a": 5.775, "c": 4.185}, "sites": [["Sr", "2c", 0, 0.5, 0.5], ["Zr", "2a", 0, 0, 0], ["O", "2b", 0, 0, 0.5], ["O", "4g", 0.1941, 0.6941, 0]], "relaxed_in": "r²SCAN", "starting_structure": "a calculated one from the Open Quantum Materials Database"}, "ground_state": {"method": "r²SCAN", "program": "dft", "energy_above_hull_meV_per_atom": 17, "magnetic_order": "none"}, "notes_on_the_results": {"notes": ["Two bands meet at the conduction bottom, to within 5 meV.", "Two bands meet at the valence top, to within 5 meV.", "The remaining notes are on the crystal's structure and ground state.", "The crystal's relaxation began in space group Pmc2_1 with 10 atoms in the primitive cell, and ended within 0.03 Å of the higher symmetry of space group P4/mbm.", "The crystal lies 17 meV per atom above another structure of this formula, a measured one (COD 1528398) in space group Pnma."]}, "run_times": {"this_property": ["r²SCAN single point with band energies (10 atoms, 72 k-points, bands at 72 k-points): 17 s on 4 vCPUs (AMD EPYC).", "r²SCAN single point with band energies, 5 runs (10 atoms, 72 k-points): from 8 s (bands at 255 k-points) to 11 s (bands at 320 k-points) on 16 vCPUs (AMD EPYC), summing to 48 s.", "BoltzTraP2, band interpolation and Boltzmann transport (10 atoms, 7 bands, 758 irreducible k-points): 36 s on 4 vCPUs (AMD EPYC).", "Together these used 16 vCPU-minutes."]}}